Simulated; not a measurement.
{"formula": "HoGaO3", "space_group": "Pnma", "property": "Bader charges", "method": {"name": "r²SCAN, with Bader's analysis of the density", "program": "our DFT code", "known_error": "In our tests on ten compounds of lanthanides with 4f in the core, our DFT code's charge on the lanthanide was 0.03 to 0.08 e higher than VASP's, and no other element's differed by more."}, "notes": ["A Bader charge is not an oxidation state: in a salt it's usually smaller, and in an alloy it also counts how the atoms share the space.", "Our own script averages the atoms' charges, and gives any maximum of the density on a bond between two like atoms of a non-metal or metalloid to those atoms.", "The remaining notes are on the crystal's structure and ground state.", "Ho is calculated as trivalent, with its 4f electrons held in the core, so their moment and levels are left out. Its PAW file is pslibrary's, regenerated with an added f projector that was set by agreement with VASP.", "The gap in r²SCAN is usually too narrow, but the 4f levels that are left out, above all Pr's and Tb's, can really lie inside a wide gap, and make the real one narrower still."], "caution": "The crystal's structure or ground state is in some doubt; see the notes after the results.", "values": {"mean_charges_e": {"Ho": 2.2, "Ga": 1.99, "O": -1.4}, "mean_basin_volumes_Å3": {"Ho": 12.4, "Ga": 6.8, "O": 11.7}}, "structure": {"cell": {"a": 5.524, "b": 7.515, "c": 5.221}, "sites": [["Ho", "4c", 0.0694, 0.25, 0.4807], ["Ga", "4a", 0, 0, 0], ["O", "4c", 0.4635, 0.25, 0.6096], ["O", "8d", 0.1958, 0.556, 0.6939]], "relaxed_in": "r²SCAN", "starting_structure": "a calculated one from the Materials Project"}, "ground_state": {"method": "r²SCAN", "program": "our DFT code", "energy_above_hull_meV_per_atom": 27, "magnetic_order_without_4f_moments": "none"}, "notes_on_the_results": {"notes": ["The remaining notes are on the crystal's structure and ground state.", "Learned potentials relaxed some other structures of this formula and put them higher, and DFT didn't calculate them, so one may still be lower."]}, "run_times": {"this_property": ["Our DFT code, r²SCAN single point with Bader charges (20 atoms, 200 k-points): 39 s on 4 vCPUs (AMD EPYC)."]}}